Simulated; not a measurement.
{"formula": "Hf4NiCuSb2", "space_group": "Pm", "property": "plasma frequency and Fermi velocity", "method": {"name": "r²SCAN", "program": "The DFT code and BoltzTraP2 26.3.1", "known_error": "In our tests on 28 metals, its plasma frequencies missed the measured ones by 13% in the median and were mostly too high, most of all in the magnets Fe and FeSn, at 1.7 and 2.6 times the measured."}, "notes": ["BoltzTraP2 interpolated the bands from 497 irreducible k-points. The sums over the Fermi surface are at 300 K, without spin–orbit coupling. The plasma frequency is Drude's, unscreened. All electrons are taken to have one mean free path λ, which isn't calculated. Correlations that make electrons heavier are left out.", "These are the figures of the magnetic order that is given, and can change much with that order."], "caution": "The crystal's structure or ground state is in some doubt; see the notes after the results.", "values": {"plasma_frequency_eV": 2.56, "rms_fermi_velocity_1e5_m_per_s": 2.76, "resistivity_times_mean_free_path_1e-16_ohm_m2": 22.7, "lowest_plasma_frequency_eV": 1.35, "highest_plasma_frequency_eV": 3.95, "resistivity_times_mean_free_path_along_best_axis_1e-16_ohm_m2": 9.95, "resistivity_times_mean_free_path_along_worst_axis_1e-16_ohm_m2": 67.3}, "structure": {"cell": {"a": 5.573, "b": 3.796, "c": 7.756, "beta": 109.02}, "sites": [["Hf", "1a", 0, 0, 0], ["Hf", "1a", 0.4295, 0, 0.4798], ["Hf", "1b", 0.0631, 0.5, 0.6559], ["Hf", "1b", 0.4856, 0.5, 0.1171], ["Ni", "1a", 0.3662, 0, 0.8515], ["Cu", "1b", 0.1189, 0.5, 0.2737], ["Sb", "1a", 0.8587, 0, 0.3503], ["Sb", "1b", 0.626, 0.5, 0.7773]], "relaxed_in": "r²SCAN", "starting_structure": "a calculated one from the Open Quantum Materials Database"}, "ground_state": {"method": "r²SCAN", "program": "dft", "energy_above_hull_meV_per_atom": 45, "magnetic_order": "antiferromagnetic", "kind_of_order_is_decided_in_this_method": false}, "notes_on_the_results": {"notes": ["The plasma frequency is 3.95 eV along b, 1.48 along [101] and 1.35 at 19° from [10−1], with a root mean square of 2.56. On their own k-mesh, these sums have 0.64 states per eV and atom at the Fermi level.", "The resistivity times λ is 9.95 × 10⁻¹⁶ Ω m² along b, 58.5 at 7° from [101] and 67.3 at 12° from [10−1], with a harmonic mean of 22.7.", "The remaining notes are on the crystal's structure and ground state.", "The magnetic order is undecided, since the lowest states are too close to rank with confidence. DFT often gives a metal weak moments that the real one lacks, so this one's may not be real."]}, "run_times": {"this_property": ["r²SCAN single point with band energies, 6 runs (16 atoms, 320 k-points, spin-polarised): from 2.3 min (bands at 77 k-points) to 4.1 min (bands at 320 k-points) on 16 vCPUs (AMD EPYC), summing to 20 min.", "BoltzTraP2, band interpolation and Boltzmann transport, 3 runs (16 atoms, 20 bands): from 5 s (77 irreducible k-points) to 5 s (497 irreducible k-points) on 4 vCPUs (AMD EPYC), summing to 15 s.", "Together these used 5.3 vCPU-hours."]}}